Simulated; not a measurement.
{"formula": "TbMo6S8", "space_group": "R-3", "property": "surface energy and work function", "of": {"face": "(1 1 -2 0)", "termination": "half a plane of S, with half a plane of S at 1.11 Å and Mo at 1.33 Å beneath it as cut"}, "method": {"name": "r²SCAN on a slab", "program": "our DFT code", "known_error": "In our r²SCAN tests, work functions were 0.2 eV too low on average and up to 0.7 (37 faces of 16 crystals), and five elements' mean surface energies within 21% of measurement; compounds' are untested."}, "notes": ["The surface stress is rough: in our test on one face of a metal, it went from 0.8 to 1.9 N/m with the mesh and the thickness.", "The cut isn't flat, but goes round some atoms.", "The cut breaks 6.7 Mo–S (2.59 Å), 6.7 Tb–S (3.00 Å) and 3.3 Mo–Mo (3.22 Å) bonds per nm², for the two new faces together.", "The slab is bare and stoichiometric. A learned potential (PET-OMat) chose its cut and starting positions, from which r²SCAN relaxed it. A reconstruction may have been missed, and no other thickness was tried.", "The remaining notes are on the crystal's structure and ground state.", "Tb is calculated as trivalent, with its 4f electrons held in the core, so their moment and levels are left out. Its PAW file is pslibrary's, regenerated with an added f projector that was set by agreement with VASP."], "structure": {"cell": {"a": 9.129, "c": 11.347}, "sites": [["Tb", "3a", 0, 0, 0], ["Mo", "18f", 0.0176, 0.1755, 0.4026], ["S", "6c", 0, 0, 0.239], ["S", "18f", 0.0018, 0.6224, 0.749]], "relaxed_in": "r²SCAN", "starting_structure": "a calculated one from the Materials Project", "slab": {"atoms": 45, "thickness_A": 13.7, "surface_cell": {"a": 6.49, "b": 9.22, "gamma": 89.2}}}, "values": {"surface_energy_J_per_m2": 0.57, "work_function_eV": 5.22, "tensile_surface_stress_averaged_over_directions_N_per_m": 1.2, "outer_atoms_move_out_from_slab_middle_A": {"S": 0.07}}, "ground_state": {"method": "r²SCAN", "program": "our DFT code", "energy_above_hull_meV_per_atom": 0, "magnetic_order_without_4f_moments": "none"}, "notes_on_the_results": {"notes": ["The remaining notes are on the crystal's structure and ground state.", "The ground state's Fermi level lies about 0.2 eV below a gap of about 1.0 eV, with 1 hole between them for every 15 atoms."]}, "run_times": {"this_property": ["The learned potential PET-OMat, first guess at the structure, which DFT may not use (15 atoms): 9 s on 4 vCPUs (AMD EPYC).", "The learned potential PET-OMat, screening and relaxations of candidate slabs, 3 runs (at most 112 atoms): from 1.9 min (1 face) to 6.6 min (15 faces) on 16 vCPUs (AMD EPYC), summing to 11 min.", "Our DFT code, r²SCAN relaxation in a fixed cell, 3 runs (cell with vacuum): from 69 s (45 atoms, 24 k-points, 6 steps) to 94 s (60 atoms, 18 k-points, 7 steps) on 16 vCPUs (AMD EPYC), summing to 3.9 min.", "Our DFT code, r²SCAN single point, 6 runs: from 39 s (15 atoms, 810 k-points) to 2.5 min (60 atoms, 45 k-points, cell with vacuum) on 16 vCPUs (AMD EPYC), summing to 7.5 min.", "Together these used 5.9 vCPU-hours.", "These runs were for 3 cuts of its faces together."]}}